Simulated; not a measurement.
{"formula": "ZnS", "space_group": "P6_3mc", "property": "the elastic constants, and the bulk, shear and Young's moduli, in HSE06+D3", "method": {"name": "small strains in HSE06, starting from the crystal as relaxed in HSE06+D3", "program": "dft", "run_in": "HSE06+D3", "as_run": ["The DFT code strained the relaxed crystal in HSE06+D3. Its stresses are corrected for a coarse k-mesh by runs of r²SCAN+rVV10."], "in_general": "The crystal is relaxed in HSE06, with D3 dispersion if its ground state is in HSE06+D3 or has layers, chains or molecules, and strained slightly along each independent direction, in its magnetic order. Each cell's atoms are relaxed on a coarse k-mesh, and r²SCAN's change of stress on a fine one corrects for that, except in magnetic, correlated or nearly gapless insulators. The moduli are Hill's means at 0 K. The DFT code relaxes the crystal and each strained cell's atoms, and gives the stresses. Our own scripts combine them and fit the constants."}, "notes": ["The DFT code strained the relaxed crystal in HSE06+D3. Its stresses are corrected for a coarse k-mesh by runs of r²SCAN+rVV10."], "values": {"bulk_modulus_in_HSE06+D3_in_GPa": 82, "shear_modulus_in_HSE06+D3_in_GPa": 34, "Young's_modulus_in_HSE06+D3_in_GPa": 90}, "structure": {"cell": {"a": 3.785, "c": 6.206}, "sites": [["Zn", "2b", "1/3", "2/3", 0], ["S", "2b", "1/3", "2/3", 0.3743]], "relaxed_in": "HSE06+D3", "starting_structure": "a measured one from the Crystallography Open Database"}, "notes_on_the_results": {"notes": ["Elastic constants in GPa (atoms relaxed under strains of about 1%, x along a and y in the plane of a and b): C₁₁ = 130, C₁₂ = 63.3, C₁₃ = 48.7, C₃₃ = 154, C₄₄ = 28.5.", "A polycrystal, by Hill's mean: bulk modulus 81.7 GPa, shear modulus 34.2 GPa, Young's modulus 90.0 GPa, Poisson's ratio 0.32.", "Held at the hybrid's lattice and not its own, and with its atoms relaxed, r²SCAN+rVV10 gives a bulk modulus of 83.1 GPa and a shear modulus of 34.7 GPa."]}, "run_times": {"this_calculation": ["r²SCAN+rVV10 relaxation in a fixed cell for the elastic constants, 5 runs (4 atoms, 320 k-points, 3 steps): 26 to 74 s each on 4 vCPUs (Intel Xeon), summing to 3.9 min.", "HSE06+D3 relaxation in a fixed cell for the elastic constants, 4 runs (4 atoms, 75 k-points): from 5 s to 16 s (both of those: 1 step) on 16 vCPUs (Intel Xeon), summing to 43 s.", "r²SCAN+rVV10 single point for the elastic constants, 8 runs (4 atoms): from 7 s (75 k-points) to 25 s (320 k-points) on 4 vCPUs (Intel Xeon), summing to 2.0 min.", "Together these used 35 vCPU-minutes."]}}